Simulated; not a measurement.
{"formula": "ThSiS", "space_group": "I4/mmm", "property": "Seebeck coefficient against doping and temperature", "of": {"carriers": "electrons"}, "method": {"name": "Boltzmann equation at a constant relaxation time, on HSE06's bands with spin–orbit coupling, as our own script fitted them to its levels and r²SCAN's", "program": "The DFT code and BoltzTraP2 26.3.1", "known_error": "In our tests on five undoped semimetals at 300 K, it had the wrong sign in two, and missed the measured coefficients by 8 to 79 μV/K, while it gave another, Fe₂VAl, a false gap of about 1 eV. In later tests with the DFT code on ScAs and WSi₂, whose bands overlap by over 1 eV, it had the right signs, and missed their small coefficients by up to 7 μV/K. Our only test on a doped crystal whose bands overlap by over 0.1 eV in r²SCAN was Cu₃SbSe₄, which is really a semiconductor, and there it missed measured coefficients by up to 370 μV/K."}, "notes": ["BoltzTraP2 interpolated the bands from 734 k-points that symmetry leaves distinct, and misses further points near the edges by about 10 meV.", "Each mass is that of one parabolic band with as many electrons and the same conductivity or Seebeck coefficient. Those are of the electrons alone, and count the undoped crystal's own among them.", "The values without an axis are for grains of all orientations side by side.", "While one sign of carrier conducts, the coefficient depends on how the relaxation time changes with energy, and not on its length. The second set of values has scattering in proportion to the density of states, which in doped crystals missed measurements by more, nearly always falling short, and sometimes had the wrong sign. Among undoped semimetals it had the measured sign in CoSi, NbP, NbAs, TaAs and ScAs, but on r²SCAN's bands not in Fe₂VAl.", "Doping only moves the Fermi level in the static crystal's bands, which is crude at 10²¹ per cm³. Phonon drag and polarons are left out, and whether the crystal can be so doped or so heated isn't calculated.", "The remaining notes are on the crystal's structure and ground state.", "A real form can lie above another if it is made at high pressure or temperature. DFT can also misrank two forms, as r²SCAN puts rutile above anatase, and hcp Co above bcc."], "caution": "Some of these results are doubtful; see the notes after them.", "structure": {"cell": {"a": 3.91, "c": 17.223}, "sites": [["Th", "4e", 0, 0, 0.137], ["Si", "4c", 0, 0.5, 0], ["S", "4e", 0, 0, 0.3117]], "relaxed_in": "r²SCAN", "starting_structure": "a calculated one from the Materials Project"}, "values": {"net_doping_per_cm3": [1e+18, 1e+19, 1e+20, 1e+21], "seebeck_coefficient_microvolt_per_K": {"300 K": [57, 57, 60, -59], "600 K": [70, 70, 67, -63], "900 K": [55, 55, 50, -41]}, "seebeck_coefficient_with_scattering_by_density_of_states_microvolt_per_K": {"300 K": [26, 26, 25, -12], "600 K": [37, 37, 33, -16], "900 K": [41, 41, 37, -8]}, "seebeck_coefficient_by_axis_microvolt_per_K": {"a": {"300 K": [59, 59, 63, -61], "600 K": [73, 73, 70, -64], "900 K": [58, 58, 53, -42]}, "c": {"300 K": [-3, -4, -3, -19], "600 K": [-11, -11, -13, -27], "900 K": [-22, -22, -23, -30]}}, "conductivity_over_relaxation_time_1e18_per_ohm_m_s": {"300 K": [220, 210, 190, 180], "600 K": [220, 220, 210, 200], "900 K": [250, 250, 240, 230]}, "conductivity_over_relaxation_time_by_axis_1e18_per_ohm_m_s": {"a": {"300 K": [310, 310, 270, 260], "600 K": [320, 320, 300, 280], "900 K": [360, 360, 340, 330]}, "c": {"300 K": [23, 23, 23, 31], "600 K": [23, 23, 24, 30], "900 K": [24, 24, 25, 30]}}, "undoped_seebeck_coefficient_microvolt_per_K": {"300 K": 57, "600 K": 70, "900 K": 55}, "undoped_seebeck_coefficient_with_scattering_by_density_of_states_microvolt_per_K": {"300 K": 26, "600 K": 37, "900 K": 41}, "undoped_seebeck_coefficient_by_axis_microvolt_per_K": {"a": {"300 K": 59, "600 K": 73, "900 K": 58}, "c": {"300 K": -3, "600 K": -11, "900 K": -22}}, "undoped_conductivity_over_relaxation_time_1e18_per_ohm_m_s": {"300 K": 220, "600 K": 220, "900 K": 250}, "undoped_conductivity_over_relaxation_time_by_axis_1e18_per_ohm_m_s": {"a": {"300 K": 310, "600 K": 320, "900 K": 360}, "c": {"300 K": 23, "600 K": 23, "900 K": 24}}, "undoped_carriers_of_each_sign_per_cm3": {"300 K": 3.6e+20, "600 K": 4.1e+20, "900 K": 5.1e+20}, "fermi_level_above_the_conduction_band_bottom_eV": {"300 K": [0.62, 0.62, 0.63, 0.81], "600 K": [0.63, 0.63, 0.64, 0.8], "900 K": [0.63, 0.64, 0.65, 0.79]}, "conductivity_mass_in_electron_masses": {"300 K": [0.31, 0.3, 0.29, 0.16], "600 K": [0.25, 0.24, 0.23, 0.16], "900 K": [0.21, 0.21, 0.2, 0.17]}, "seebeck_mass_in_electron_masses": {"300 K": [0.95, 0.96, 1.1, 2.1], "600 K": [1.2, 1.3, 1.3, 1.8], "900 K": [1.4, 1.4, 1.4, 1.5]}, "highest_power_factor_over_relaxation_time_1e10_W_per_m_K2_s": {"300 K": 63, "600 K": 76, "900 K": 38}, "doping_at_that_power_factor_per_cm3": {"300 K": 1e+21, "600 K": 1e+21, "900 K": 1e+21}, "seebeck_coefficient_at_that_power_factor_microvolt_per_K": {"300 K": -59, "600 K": -63, "900 K": -41}, "overlap_of_these_bands_eV": 0.74}, "ground_state": {"method": "r²SCAN", "program": "dft", "energy_above_hull_meV_per_atom": 8, "magnetic_order": "none"}, "notes_on_the_results": {"notes": ["The bands are r²SCAN's, corrected by a fit to HSE06's own levels at 60 k-points. Near the edges the fit misses a point that is left out of it by about 7 meV, on average.", "The bands have an overlap of 0.74 eV, against an overlap of 0.68 eV in r²SCAN with spin–orbit coupling. A narrow gap or an overlap can change much with the method, and these results with it. HSE06 places f bands only roughly, so these results would be unreliable if the narrow f bands of Th lay near a band edge, which this calculation doesn't tell.", "Within 0.3 eV of their bottom, the conduction bands have minima at the zone-boundary point k = (0, 0, 1) (one valley). Here k is in the reciprocal axes of the conventional cell. Valleys with a barrier of under 15 meV between them count as one.", "If the real crystal has a gap, even HSE06 may leave it too narrow or closed, since the structure was relaxed without one, which can move the bonds that set it.", "The undoped crystal's own electrons and holes change the coefficient by 10 μV/K or more up to 10²⁰ per cm³ at 300 K, up to 10²¹ at 600 K and up to 10²¹ at 900 K, and the second set's often at heavier doping and lower temperature too. Those values, of which some even have their sign reversed, hang on the overlap, and on giving electrons and holes the same relaxation time.", "The undoped values hang on the overlap, and the coefficient above all on the assumption that electrons and holes have the same relaxation time.", "The highest power factor is sought among the dopings of 10¹⁷ to 10²¹ per cm³ that give the coefficient the carriers' own sign, and leave the Fermi level within 0.5 eV of the overlap. At 300, 600 and 900 K it is still rising at one of those limits. At 300, 600 and 900 K its coefficient is under 100 μV/K in size, so the carriers' own conduction of heat would leave a poor thermoelectric.", "The remaining notes are on the crystal's structure and ground state.", "The crystal lies 8 meV per atom above another structure of this formula, one from our own calculations in space group Imm2."]}, "run_times": {"this_property": ["r²SCAN+SOC single point with band energies, 9 runs (6 atoms, 512 k-points): from 7 s (bands at 12 k-points) to 27 s (bands at 137 k-points) on 16 vCPUs, summing to 2.3 min.", "Gaussian-process model of a hybrid's correction to the bands, 3 runs: 2 s each on 4 vCPUs (AMD EPYC), summing to 6 s.", "HSE06+SOC single point with band energies, 2 runs (6 atoms, 64 k-points, light settings): 98 s (bands at 20 k-points) and 2.1 min (bands at 28 k-points) on 16 vCPUs (Intel Xeon).", "BoltzTraP2, band interpolation and Boltzmann transport (6 atoms, 7 bands, 734 irreducible k-points): 35 s on 4 vCPUs (AMD EPYC).", "BoltzTraP2, band interpolation and search for valleys (6 atoms, 7 bands, 734 irreducible k-points): 28 s on 4 vCPUs (AMD EPYC).", "Together these used 1.7 vCPU-hours."]}}